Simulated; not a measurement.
{"formula": "K3Pb2PaS6", "space_group": "C2/m", "property": "Bader charges", "method": {"name": "r²SCAN+rVV10, with Bader's analysis of the density", "program": "our DFT code", "known_error": "In our tests on over 100 crystals, our DFT code's and VASP's mean charges of an element differed by 0.01 e in the median, and by about 0.3 e at most, in perchlorates, where our DFT code's match a calculation with all the electrons."}, "notes": ["A Bader charge is not an oxidation state: in a salt it's usually smaller, and in an alloy it also counts how the atoms share the space.", "Our own script averages the atoms' charges, and gives any maximum of the density on a bond between two like atoms of a non-metal or metalloid to those atoms.", "The values leave out spin–orbit coupling.", "The remaining notes are on the crystal's structure and ground state.", "Few compounds of Pa have been made, so a missing competing phase is likelier than usual.", "Without spin–orbit coupling, the gap in r²SCAN+rVV10 of a compound of Pb, Bi or Po can be far wider than the real one, as it is in PbTe and Bi₂Te₃.", "With spin–orbit coupling a gap in r²SCAN+rVV10 is usually too narrow, so it needn't be nearer the real one than the gap without."], "structure": {"cell": {"a": 7.301, "b": 12.615, "c": 7.555, "beta": 108.76}, "sites": [["K", "2a", 0, 0, 0], ["K", "4g", 0, 0.3242, 0], ["Pb", "4h", 0, 0.1653, 0.5], ["Pa", "2d", 0, 0.5, 0.5], ["S", "4i", 0.2698, 0, 0.712], ["S", "8j", 0.2214, 0.3485, 0.7102]], "relaxed_in": "r²SCAN+rVV10", "starting_structure": "a calculated one from the Alexandria database"}, "values": {"mean_charges_e": {"K": 0.81, "Pb": 1.07, "Pa": 2.34, "S": -1.15}, "mean_basin_volumes_Å3": {"K": 21.2, "Pb": 25.1, "Pa": 19.0, "S": 32.8}}, "ground_state": {"method": "r²SCAN+rVV10", "program": "our DFT code", "energy_above_hull_meV_per_atom": 0, "magnetic_order": "none"}, "run_times": {"this_property": ["Our DFT code, r²SCAN+rVV10 single point with Bader charges (12 atoms, 5×5×5 k-mesh): 24 s on 16 vCPUs (Intel Xeon)."]}}